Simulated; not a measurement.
{"formula": "Cs3Ce2ScTe6", "space_group": "C2/m", "property": "altermagnetism and spin splitting", "method": {"name": "r²SCAN+rVV10", "program": "dft", "known_error": "Its classing of a given order agreed with a second analysis for all 137 antiferromagnets in our tests, so it is as sure as the calculated order and structure."}, "notes": ["The values leave out spin–orbit coupling.", "The remaining notes are on the crystal's structure and ground state.", "r²SCAN leaves the 4f electron of trivalent Ce at the Fermi level, which can make an insulator a metal. A partly filled 4f shell has several states in r²SCAN, and a calculation can end in one that is up to 0.1 eV per atom above the lowest.", "r²SCAN+rVV10 can choose the wrong magnetic order, or give one to a crystal that really has none."], "caution": "The crystal's structure or ground state is in some doubt; see the notes after the results.", "structure": {"cell": {"a": 7.915, "b": 13.703, "c": 9.215, "beta": 106.66}, "sites": [["Cs", "2a", 0, 0, 0], ["Cs", "4g", 0, 0.3262, 0], ["Ce", "4h", 0, 0.1659, 0.5], ["Sc", "2d", 0, 0.5, 0.5], ["Te", "4i", 0.2515, 0, 0.6939], ["Te", "8j", 0.22, 0.3433, 0.6902]], "relaxed_in": "r²SCAN+rVV10", "starting_structure": "a calculated one from the Alexandria database"}, "values": {"is_altermagnet": false, "largest_spin_moment_within_a_sphere_μB": 1.05}, "ground_state": {"method": "r²SCAN+rVV10", "program": "dft", "energy_above_hull_meV_per_atom": 15, "magnetic_order": "antiferromagnetic"}, "notes_on_the_results": {"notes": ["In the calculated order, spins are opposed in all of the Ce–Ce pairs at 4.55 Å and in all at 4.58 Å. The real crystal's pattern can be another.", "It isn't an altermagnet, since an inversion takes one spin's atoms to the other's, which makes the two spins' bands the same at every k-point. None of the orders that were searched is one.", "The remaining notes are on the crystal's structure and ground state.", "Beside the open 4f shell of trivalent Ce, the gap in r²SCAN+rVV10 usually opens at the 4f levels, and one of this size was typically a third of HSE06's in our tests."]}}